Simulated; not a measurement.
{"series": "Loss of Me from SiMeₙ(OMe)₄₋ₙ as a radical, in the gas", "what_changes": "the number of Me ligands, n", "about": "These values are gathered from the members' own records, and the series may have further members that aren't given here. A pair of members is compared in the methods that have both. The methods disagree on it if two put it in opposite orders, each by more than any stated margin, and it's otherwise too close to tell if one is within that margin. Signs are counted likewise. A percentage is null where the mean size is within the margin. Agreement between methods doesn't show that they're right.", "quantities": [{"quantity": "the reaction's enthalpy at 298 K, in kJ/mol", "methods_and_checks": ["Single points, in Gaussian bases, on PBE0-D3(BJ) structures, with shared vibrational and spin–orbit terms. CCSD(T) is in a triple-zeta basis, with MP2's correction to quadruple zeta. A member may never have been made. The check that follows covers only the members that are marked as within it. On 36 measured main-group bond enthalpies (nearly all to H, halogens or alkyls, and none of them to Ga or In), ωB97M-V is off by a mean of 10 kJ/mol (3.1%), and passes the marks that were set beforehand."], "members": [{"member": "SiMe(OMe)3", "note": "It's within the check.", "ωB97M-V": 416.6, "PBE0-D3(BJ)": 393.2, "r²SCAN-D4": 374.7, "ωB97M(2)": 412.1, "CCSD(T)": 406.0}, {"member": "SiMe2(OMe)2", "note": "It's within the check.", "ωB97M-V": 409.5, "PBE0-D3(BJ)": 385.3, "r²SCAN-D4": 369.4, "ωB97M(2)": 405.8, "CCSD(T)": 398.9}, {"member": "SiMe3(OMe)", "note": "It's within the check.", "ωB97M-V": 399.0, "PBE0-D3(BJ)": 376.0, "r²SCAN-D4": 359.8, "ωB97M(2)": 396.2, "CCSD(T)": 388.4}, {"member": "SiMe4", "note": "It's within the check.", "ωB97M-V": 395.7, "PBE0-D3(BJ)": 372.7, "r²SCAN-D4": 356.8, "ωB97M(2)": 393.4, "CCSD(T)": 384.4}], "agreement": {"margin": 4.0, "all methods": {"on_each_member's_sign": {"agree": 4, "disagree": 0}, "on_each_pair's_order": {"agree": 5, "disagree": 0, "too_close_to_tell": 1}}, "PBE0-D3(BJ) against ωB97M-V": {"on_each_member's_sign": {"agree": 4, "disagree": 0}, "on_each_pair's_order": {"agree": 5, "disagree": 0, "too_close_to_tell": 1}, "mean_difference": -23.4, "mean_absolute_difference_as_percent_of_the_mean_size": 5.8, "mean_absolute_difference_in_changes_between_members_as_percent_of_their_mean_size": 5.5}, "r²SCAN-D4 against ωB97M-V": {"on_each_member's_sign": {"agree": 4, "disagree": 0}, "on_each_pair's_order": {"agree": 5, "disagree": 0, "too_close_to_tell": 1}, "mean_difference": -40.0, "mean_absolute_difference_as_percent_of_the_mean_size": 9.9, "mean_absolute_difference_in_changes_between_members_as_percent_of_their_mean_size": 13.5}, "ωB97M(2) against ωB97M-V": {"on_each_member's_sign": {"agree": 4, "disagree": 0}, "on_each_pair's_order": {"agree": 5, "disagree": 0, "too_close_to_tell": 1}, "mean_difference": -3.33, "mean_absolute_difference_as_percent_of_the_mean_size": 0.8, "mean_absolute_difference_in_changes_between_members_as_percent_of_their_mean_size": 10.2}, "CCSD(T) against ωB97M-V": {"on_each_member's_sign": {"agree": 4, "disagree": 0}, "on_each_pair's_order": {"agree": 5, "disagree": 0, "too_close_to_tell": 1}, "mean_difference": -10.8, "mean_absolute_difference_as_percent_of_the_mean_size": 2.7, "mean_absolute_difference_in_changes_between_members_as_percent_of_their_mean_size": 2.9}}}, {"quantity": "the length of the bond that breaks, in Å", "methods_and_checks": ["Relaxed in PBE0-D3(BJ), in the DFT code. On 33 measured gas-phase bond lengths, PBE0-D3(BJ) is off by a mean of 0.009 Å (0.5%), and passes the marks that were set beforehand."], "members": [{"member": "SiMe(OMe)3", "PBE0-D3(BJ)": 1.848}, {"member": "SiMe2(OMe)2", "PBE0-D3(BJ)": 1.856}, {"member": "SiMe3(OMe)", "PBE0-D3(BJ)": 1.871}, {"member": "SiMe4", "PBE0-D3(BJ)": 1.876}]}]}